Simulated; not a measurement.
{"formula": "AuSn4", "space_group": "Ccce", "property": "surface energy and work function", "of": {"face": "(1 1 0)", "termination": "Sn, with Sn at 1.50 Å beneath it as cut"}, "method": {"name": "r²SCAN on a slab", "program": "dft", "known_error": "In our r²SCAN tests, work functions were 0.2 eV too low on average and up to 0.7 (37 faces of 16 crystals), and five elements' mean surface energies within 21% of measurement; compounds' are untested."}, "notes": ["The surface stress is rough: in our test on one face of a metal, it went from 0.8 to 1.9 N/m with the mesh and the thickness.", "The cut isn't flat, but goes round some atoms.", "The cut breaks 27.1 Sn–Sn (3.05 to 3.48 Å) and 9.0 Au–Sn (2.90 Å) bonds per nm², for the two new faces together.", "The slab is bare and stoichiometric. A learned potential (PET-OMat) chose its cut and starting positions, from which r²SCAN relaxed it. A reconstruction may have been missed, and no other thickness was tried.", "The values leave out spin–orbit coupling.", "The remaining notes are on the crystal's structure and ground state.", "r²SCAN puts grey tin, the reference for Sn, about 0.1 eV per atom too far below white tin, the metal (against the real difference in Mehl et al., arXiv:2010.07168). So a metal's formation energy can be about 0.1 eV too high for each Sn atom, as our fit to measured intermetallics also finds, with a wide scatter. That changes its energy above the hull only where elemental Sn is a competing phase."], "caution": "Some of these results are doubtful; see the notes after them.", "values": {"surface_energy_J_per_m2": 0.43, "work_function_eV": 4.26, "tensile_surface_stress_averaged_over_directions_N_per_m": 1.1, "outer_atoms_move_out_from_slab_middle_A": {"Sn": -0.39}}, "structure": {"origin_choice": 2, "cell": {"a": 6.574, "b": 11.858, "c": 6.539}, "sites": [["Au", "4a", 0, 0.25, 0.25], ["Sn", "16i", 0.1649, 0.1194, 0.5852]], "relaxed_in": "r²SCAN", "starting_structure": "a calculated one from the Materials Project", "slab": {"atoms": 30, "thickness_A": 17.2, "surface_cell": {"a": 6.54, "b": 6.78, "gamma": 90.0}}}, "ground_state": {"method": "r²SCAN", "program": "dft", "energy_above_hull_meV_per_atom": 85, "magnetic_order": "none"}, "notes_on_the_results": {"notes": ["Another cut of this face, which the learned potential puts about as low or lower, wasn't calculated to the end or failed a check."]}, "run_times": {"this_property": ["The learned potential PET-OMat, first guess at the structure, which DFT may not use (10 atoms): 9 s on 4 vCPUs (AMD EPYC).", "The learned potential PET-OMat, screening and relaxations of candidate slabs, 3 runs (at most 112 atoms): from 75 s (1 face) to 8.0 min (14 faces) on 16 vCPUs (AMD EPYC), summing to 11 min.", "r²SCAN relaxation in a fixed cell, 4 runs (36 k-points, cell with vacuum): from 2.2 min (20 atoms, 4 steps) to 12 min (30 atoms, 11 steps) on 16 vCPUs (AMD EPYC), summing to 29 min.", "r²SCAN single point, 7 runs: from 21 s (10 atoms, 720 k-points) to 1.8 min (30 atoms, 72 k-points, cell with vacuum) on 16 vCPUs (AMD EPYC), summing to 6.4 min.", "Together these used 12 vCPU-hours.", "These runs were for 4 cuts of its faces together."]}}